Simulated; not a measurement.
{"formula": "SrPd6As2", "space_group": "P4/mmm", "property": "orbital make-up of the electronic states", "method": {"name": "r²SCAN, with Löwdin's projections of the states", "program": "our DFT code", "known_error": "In our tests on 61 crystals, our DFT code and VASP agreed within 0.05 eV on a centre and 1 point on a share nine times in ten, but another choice of orbitals often changes a share by 10 to 60% of itself, and typically moves a centre by 0.1 eV, or by 0.3 for an early metal's d and 0.7 for a metal's p."}, "notes": ["Our DFT code projects the states on free atoms' orbitals, made orthogonal by Löwdin's method, and our own script averages over energy, so counts and shares are approximate.", "A shell's centre is the mean energy of the middle 80% of its filled states, over all its element's atoms, and its marks are the means around their 10% and 90% points. Its count includes its share of the bonds, so a formally empty shell has one too.", "Energies are from the Fermi level, and states are counted down to −12 eV, or −17 for As 4s and As 4p. A shell may have gaps between its marks, so its centre is a mean and needn't be a level. Weight in a distant band can pull a mark far out, and the centre too.", "Densities of states are of both spins, and are converged to about 5%, except beside narrow peaks and in dips. Those at the Fermi level are averaged over about 0.1 eV, so beside a steep edge they take in its tail.", "The rest of the states lies in shells that aren't named, such as most elements' outer s, or in no orbital, as between the atoms. Most metals' empty p shells aren't projected on, so their neighbours' counts and shares take in part of that weight.", "The empty d shell of Sr is projected on for the shares, and not for the counts.", "The d shell of Sr is wide enough to take in part of the neighbours' states, so its weight at the Fermi level can be too high."], "structure": {"cell": {"a": 4.34, "c": 8.53}, "sites": [["Sr", "1a", 0, 0, 0], ["Pd", "1b", 0, 0, 0.5], ["Pd", "1d", 0.5, 0.5, 0.5], ["Pd", "4i", 0, 0.5, 0.2981], ["As", "2h", 0.5, 0.5, 0.1651]], "relaxed_in": "r²SCAN", "starting_structure": "a calculated one from the Alexandria database"}, "values": {"filled_shells": {"Pd 4d": {"electrons_per_atom": 9.3, "centre_eV": -2.68, "lower_mark_eV": -4.7, "upper_mark_eV": -0.7}, "As 4s": {"electrons_per_atom": 1.6, "centre_eV": -11.73, "lower_mark_eV": -12.8, "upper_mark_eV": -5.4}, "As 4p": {"electrons_per_atom": 3.7, "centre_eV": -4.11, "lower_mark_eV": -6.0, "upper_mark_eV": -0.8}}, "states_at_the_fermi_level_per_eV_per_atom": 0.61, "mean_states_per_eV_per_atom_in_ranges_from_the_fermi_level": {"−1.5 to 0 eV": 1.1, "−0.3 to 0 eV": 0.69, "0 to 0.3 eV": 0.56, "0 to 1.5 eV": 0.39}, "shares_at_the_fermi_level_percent": {"Pd 4d": 59, "As 4p": 21, "Sr 4d": 7, "As 4s": 2, "the rest": 12}, "states_at_the_fermi_level_per_eV_per_atom_of_its_element": {"Sr 4d": 0.36, "Pd 4d": 0.54, "As 4s": 0.065, "As 4p": 0.57}}, "ground_state": {"method": "r²SCAN", "program": "our DFT code", "energy_above_hull_meV_per_atom": 83, "magnetic_order": "none"}, "notes_on_the_results": {"notes": ["Within 1.5 eV of the Fermi level the density of states, per eV and atom and averaged over about 0.1 eV, is highest (1.82) at −0.65 eV. Within 1.5 eV of the Fermi level it is lowest (0.22) at the upper end of that range."]}, "run_times": {"this_property": ["Our DFT code, r²SCAN single point with density of states, 2 runs (9 atoms, 256 k-points, 1,800-point k-mesh for the density of states): 16 to 35 s each on 16 vCPUs.", "Of these, the runs added for the analysis of the shells (methods run: r²SCAN) used 4.3 vCPU-minutes.", "Of these, the runs added for the analysis of the Fermi level (methods run: r²SCAN) used 9.3 vCPU-minutes.", "A calculation may also rest on runs that weren't added for it."]}}